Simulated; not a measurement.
{"material": "amorphous Si₈₂Y₁₈ oxynitride with 39% N", "nominal_atomic_percent": {"N": 23.99, "O": 37.52, "Si": 31.56, "Y": 6.93}, "how_its_cells_were_made": "The learned potential PET-MAD-S 1.6 cooled 6 melts of about 101 atoms (starting temperature 3600 to 4300 K) at 79 to 95 K/ps, with its pressure corrected to DFT's, to 45% of their starting temperature, and then to 300 K in a few ps. VASP, in r²SCAN+rVV10 without spin, then relaxed each glass's atoms and volume at 0 K. Springs kept the hot anions from pairing. So fast a quench leaves more disorder than a real glass has, and the composition may really crystallise or unmix.", "cell": "Number 3 of 6. One cell's values scatter about the glass's.", "atoms_in_the_cell": {"N": 25, "O": 39, "Si": 33, "Y": 7}, "structure": {"method": "A learned potential's quench, last relaxed in r²SCAN+rVV10 by our DFT code.", "cubic_cell_side_angstrom": 11.094, "positions_angstrom": {"N": [[4.18, 5.11, 4.99], [2.63, 3.23, 8.11], [5.03, 10.04, 5.84], [0.84, 8.09, 6.44], [8.86, 6.19, 3.35], [5.07, 2.61, 4.24], [2.22, 10.13, 6.35], [0.8, 1.95, 6.63], [10.99, 10.61, 7.8], [9.15, 7.92, 0.91], [2.06, 9.02, 3.77], [3.98, 0.14, 3.43], [3.55, 7.66, 5.91], [10.9, 4.27, 9.9], [10.29, 5.51, 5.83], [6.85, 0.68, 10.77], [8.97, 0.89, 9.04], [6.3, 4.61, 3.4], [4.07, 3.82, 1.8], [9.18, 9.7, 10.05], [4.54, 8.91, 10.1], [0.23, 0.22, 10.65], [2.02, 2.5, 0.13], [3.62, 1.37, 6.09], [3.91, 10.86, 8.26]], "O": [[7.46, 5.9, 1.43], [6.3, 2.08, 1.96], [2.94, 10.99, 10.65], [6.86, 3.55, 10.96], [0.48, 6.95, 10.4], [8.23, 3.42, 8.0], [3.74, 9.13, 1.71], [4.73, 2.09, 10.91], [7.0, 8.26, 2.69], [5.37, 3.45, 8.28], [10.52, 10.94, 5.16], [3.9, 4.45, 10.2], [6.03, 7.84, 4.97], [3.88, 5.62, 7.74], [7.97, 0.13, 4.29], [1.38, 5.05, 0.94], [6.6, 4.27, 6.15], [6.76, 10.13, 8.85], [6.84, 1.35, 7.36], [0.44, 6.76, 3.84], [5.19, 7.03, 1.02], [7.05, 7.89, 10.07], [10.03, 1.73, 3.51], [1.91, 9.14, 8.94], [1.01, 7.76, 1.57], [0.24, 5.94, 8.06], [1.81, 5.6, 6.01], [9.86, 10.3, 2.71], [10.91, 4.29, 3.48], [2.37, 2.4, 3.97], [2.88, 6.55, 2.92], [1.72, 10.97, 1.72], [6.77, 5.55, 8.62], [2.92, 7.15, 11.09], [8.61, 3.6, 2.44], [9.27, 6.75, 9.52], [5.64, 8.06, 7.7], [9.49, 1.73, 6.65], [10.84, 2.94, 1.27]], "Si": [[8.7, 8.03, 10.4], [0.44, 6.44, 6.51], [5.39, 3.21, 2.68], [3.26, 9.93, 9.45], [3.77, 10.83, 6.6], [1.14, 9.47, 7.51], [3.88, 4.2, 8.54], [7.88, 10.9, 9.83], [5.54, 4.1, 4.94], [9.52, 0.21, 3.91], [10.81, 0.68, 6.5], [10.11, 3.07, 2.68], [1.62, 7.55, 3.07], [6.78, 4.23, 7.77], [8.3, 1.76, 7.75], [2.89, 10.22, 2.68], [2.4, 2.16, 6.91], [5.97, 8.74, 9.13], [10.29, 5.72, 4.18], [5.12, 8.41, 6.18], [10.68, 5.91, 9.56], [6.38, 2.1, 0.35], [3.41, 5.98, 6.21], [3.62, 3.22, 0.27], [4.15, 8.11, 0.47], [1.51, 6.63, 0.47], [10.32, 10.95, 9.35], [0.67, 3.66, 0.13], [8.19, 7.33, 2.12], [2.21, 8.7, 5.47], [7.83, 4.95, 2.74], [3.7, 1.55, 4.35], [1.69, 0.72, 0.21]], "Y": [[2.33, 4.38, 3.37], [10.69, 9.61, 1.02], [6.18, 5.55, 10.68], [10.69, 3.72, 7.46], [5.14, 6.75, 3.3], [6.23, 10.12, 3.93], [5.38, 1.18, 8.88]]}}, "density": {"method": "The volume that VASP's r²SCAN+rVV10 gave after the learned potential's quench.", "known_error": "It was 4% from the measured density (root mean square) in 45 oxide glasses and dense films.", "g_per_cm3": 3.07}, "thermal_conductivity": {"method": "Calculated by the harmonic theory of Allen and Feldman, in r²SCAN+rVV10 without spin, by our plane-wave PAW DFT code. That relaxed the cell's atoms again at its volume, to 0.003 eV/Å, and found its force constants by perturbation theory, at 500 eV and Γ. They were interpolated to 4×4×4 wavevectors, with the long-ranged forces of the Born charges. A mode's diffusivity sums its couplings to the others by the heat flux, and we gave that sum's delta function a Gaussian's standard deviation of 1.5 meV, which is four spacings of the lower half of the modes. The modes have Bose–Einstein statistics, and the structure is frozen at every temperature. Anharmonicity, the long free paths of sound waves, any electrons' heat and a film's interfaces are left out.", "known_error": "It usually reads low, and it failed its check on films. For about 55 bulk oxide glasses at room temperature, it gave a median 0.8 of the measured value, and 0.65 to 1.1 for eight in ten. About a quarter of those were measured as diffusivities, which we multiplied by our own heat capacities. For 19 oxide and nitride films the median was 0.8 too, but that range was 0.5 to 1.6, and it predicted the changes between one laboratory's films no better than assuming none. In–Zn and In–Ga–Zn oxides read 0.45 to 0.75, and no oxide of Hf or Zr could be checked. Other temperatures are nearly unchecked, and the cold values can be much lower still, as Si₃N₄'s was at 100 K.", "at_300_k_w_per_m_k": 0.893, "along_x_y_and_z_at_300_k_w_per_m_k": [0.876, 0.837, 0.965], "by_temperature_w_per_m_k": {"100 K": 0.4, "150 K": 0.584, "200 K": 0.719, "250 K": 0.818, "300 K": 0.893, "400 K": 0.994, "500 K": 1.06, "600 K": 1.1}}, "dielectric_response": {"method": "Perturbation theory in r²SCAN+rVV10 by our DFT code, on a shifted 2×2×2 mesh, with the ions' part from the harmonic modes at Γ. One soft mode can dominate that part in a cell.", "known_error": "These weren't themselves checked against measurements. In 356 oxide cells both constants were a median 2% above those of a method in VASP, whose static constant erred by about 25% against measured oxides. That one was 1.6 to 1.8 times too high for five of nine films with much La or Zr, and only 0.4 to 0.6 of the four highest measured constants, those of Nb₂O₅, SrTa₂O₆, LaLuO₃ and a bismuth borate.", "electronic_dielectric_constant": 3.11, "static_dielectric_constant": 8.27, "mean_born_charges_e": {"N": -2.24, "O": -1.92, "Si": 3.21, "Y": 3.53}}, "run_times": ["r²SCAN+rVV10 relaxation, perturbation theory with a field and Allen–Feldman sums in our DFT code (104 atoms): 416 s on 16 vCPUs (AMD EPYC)."]}